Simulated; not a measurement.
{"formula": "NbFe4P2", "space_group": "P4_2/mnm", "property": "optical response and colour of a metal", "method": {"name": "r²SCAN", "program": "dft", "known_error": "In our tests on 21 metals, its reflectance near 633 nm missed the measured one by 4 percentage points in the median, but by 19 to 28 in copper, TiN and AuAl₂, and in an earlier test by 38 in VN."}, "notes": ["The spectrum is that of independent particles, without local fields or spin–orbit coupling. The free electrons' damping isn't calculated, but taken as 0.1 eV. The transitions between bands are smeared by 0.1 eV, and their lifetimes, which would smooth peaks and dips, are left out.", "A reflectance is a flat surface's at normal incidence, and the colour is that of its mirror reflection in daylight. They and ε are means over polarisations. The film is free-standing and has that mean ε, and the sunlight is AM1.5G. The sphere is far smaller than the wavelength, and a value for a range is a mean over photon energy.", "These are the figures of the magnetic order that is given, and can change much with that order. The plasma energy and colour can be far off if the moments are false.", "The lowest plasmon is taken as the first energy at which ε₁ rises through zero with an ε₂ under 2, or under 5 if that zero is sharp. The strongest peak of energy loss can lie far higher. Over 8 eV ε₁ often grazes zero, so the plasmon can be many eV wide, and another zero could have counted. Its energy hasn't been tested against measurement.", "The remaining notes are on the crystal's structure and ground state.", "r²SCAN puts the magnetic metals Cr, Fe and Co too low in energy beside many of their compounds, so one that has been made can seem unstable, most of all where that element is among its competing phases.", "r²SCAN can give a metal moments that are too large, or that the real one lacks, and can choose the wrong order."], "structure": {"cell": {"a": 6.831, "c": 3.637}, "sites": [["Nb", "2a", 0, 0, 0], ["Fe", "8i", 0.1606, 0.5912, 0], ["P", "4f", 0.2879, 0.2879, 0]], "relaxed_in": "r²SCAN", "starting_structure": "a calculated one, made by putting other elements into a structure from the Materials Project or the Crystallography Open Database and relaxing it with the learned potential PET-OMat"}, "values": {"unscreened_plasma_energy_of_free_electrons_eV": 2.84, "least_unscreened_plasma_energy_over_polarisations_eV": 2.66, "polarisation_of_plasmon_and_onset": "along c", "lowest_plasmon_eV": 21.42, "interband_onset_eV": null, "reflectance_percent": {"450 nm": 52, "550 nm": 55, "633 nm": 54, "650 nm": 54}, "permittivity_at_633_nm": {"ε1": 3.1, "ε2": 23}, "interband_ε2": {"0.5 eV": 88, "0.75 eV": 54, "1 eV": 33, "1.25 eV": 30, "1.5 eV": 29, "2 eV": 23, "3 eV": 16, "5 eV": 9.3}, "colour_CIELAB": {"L*": 79, "a*": -2, "b*": 2, "C*": 3}, "sunlight_absorbed_by_an_opaque_piece_percent": 42, "daylight_through_a_10_nm_film_percent": 19, "width_of_hyperbolic_range_eV": 0.0, "absorption_of_a_small_sphere_in_water_um2_per_um3": {"400 to 700 nm": 13, "700 to 1350 nm": 4.7}, "mean_interband_ε2_from_800_to_2500_nm": 42}, "ground_state": {"method": "r²SCAN", "program": "dft", "energy_above_hull_meV_per_atom": 73, "magnetic_order": "ferromagnetic"}, "notes_on_the_results": {"notes": ["The free electrons' plasma energy is 2.84 eV (2.7 across c and 3.2 along c). The plasmon is given for light polarised along c, where the crystal conducts best. That polarisation's ε₁ first rises through zero at 1.42 eV, but with an ε₂ of 23 that is too damped to count as a plasmon. The lowest zero that is sharp, or has little loss, is the plasmon at 21.42 eV.", "For light polarised along c, the ε₂ of the transitions between bands is already over 1 at 0.3 eV, the lowest energy that is looked at, so no onset is given. A clear window, in which it stays under 1 just above the plasmon, is looked for only where the plasmon lies under 5 eV.", "At 633 nm, depending on the polarisation, it reflects 55% across c and 52% along c, a contrast of 4 points by the unrounded values.", "The absorption of a small sphere of it in water has no strong, clear peak between 0.5 and 5 eV, but rises to 51 μm² per μm³ by 5 eV. The sphere's plasmon needs ε₁ near −3.5 and a small ε₂.", "From 2.87 eV to 3.57 eV, ε₁ is negative for one polarisation and positive for another, and that is the widest of several such stretches. But to count as hyperbolic it has to be larger in size than ε₂ in both, and no such range is 0.05 eV wide. Within that stretch it comes nearest at 3.08 eV, where ε is −2.2 + 16i across c and 1.2 + 15i along c."]}, "run_times": {"this_property": ["r²SCAN single point with independent-particle optics (14 atoms, 504 k-points, 252-point k-mesh for the optics, 202 bands, k·p interpolation between the k-points, spin-polarised): 82 s on 16 vCPUs (Intel Xeon)."]}}